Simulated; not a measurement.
{"formula": "ErRh2Ge2", "space_group": "I4/mmm", "property": "electric field gradients and quadrupole couplings", "method": {"name": "r²SCAN", "program": "our DFT code", "known_error": "In our tests on 74 crystals, 83 quadrupole couplings of various elements lay typically 10% from the measured ones, and within 25% four times in five, though small ones can be far off."}, "notes": ["The gradients are for atoms at rest. Vzz is the tensor's principal value of largest size. A coupling is the size of eQVzz/h, for the isotope's tabulated quadrupole moment Q (Stone, IAEA, INDC(NDS)-0833, 2021).", "In our tests on five metals of lanthanides with 4f in the core, each relaxed in both codes, our DFT code's and VASP's gradients at atoms other than the lanthanide and Pt differed by up to a quarter, and small ones and their asymmetries by more.", "Any hyperfine field from the 4f moments of Er is left out.", "The remaining notes are on the crystal's structure and ground state.", "Er is calculated as trivalent, with its 4f electrons held in the core, so their moment and levels are left out. Its PAW file is pslibrary's, regenerated with an added f projector that was set by agreement with VASP."], "caution": "Some of these results are doubtful; see the notes after them.", "values": {"sites": {"Er": {"Vzz_1e21_V_per_m2": null}, "Rh": {"Vzz_1e21_V_per_m2": -1.63, "asymmetry": 0.0}, "Ge": {"Vzz_1e21_V_per_m2": 3.13, "asymmetry": 0.0, "Vzz_axis": "along c (towards a neighbouring Ge)", "isotope": "73Ge", "quadrupole_coupling_size_MHz": 14.8, "highest_NQR_line_MHz": 2.47}}}, "structure": {"cell": {"a": 4.092, "c": 10.242}, "sites": [["Er", "2a", 0, 0, 0], ["Rh", "4d", 0, 0.5, 0.25], ["Ge", "4e", 0, 0, 0.3789]], "relaxed_in": "r²SCAN", "starting_structure": "a calculated one from the Materials Project"}, "ground_state": {"method": "r²SCAN", "program": "our DFT code", "energy_above_hull_meV_per_atom": 0, "magnetic_order_without_4f_moments": "none"}, "notes_on_the_results": {"notes": ["In 10²¹ V/m², Vzz comes out as −7.51 (asymmetry 0.00) at Er. That isn't given as a value, since the 4f electrons are frozen as a round shell, which leaves out their own gradient.", "By Löwdin's projections, Ge's p orbital along the axis of Vzz holds 0.91 electrons, and the two across it 1.03 each on average. These counts move charge from anions to cations, so they compare only between sites with like neighbours, and to about 0.03 electron. In our tests an imbalance of under 0.2 electron followed the gradient poorly.", "At Rh, a coarser mesh of k-points may change the gradient by up to a quarter, or by 0.04 × 10²¹ V/m² where it is small."]}, "run_times": {"this_property": ["Our DFT code, r²SCAN single point with electric field gradients, 2 runs (5 atoms): 14 s (2,304 k-points) and 25 s (4,608 k-points) on 4 vCPUs (AMD EPYC).", "Our DFT code, r²SCAN single point (5 atoms, 1,125 k-points): 12 s on 4 vCPUs (AMD EPYC).", "Together these used 3.4 vCPU-minutes."]}}